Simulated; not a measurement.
{"formula": "PdSe8Cl2", "space_group": "Pbca", "property": "one free layer's structure and bands, and the energy to peel it off the crystal", "method": {"name": "r²SCAN+rVV10, with HSE06 for the gap that is marked so", "program": "dft", "known_error": "In our tests its exfoliation energies lay within the wide scatter of measurements for three crystals and 35% under the one measurement for a fourth, the gaps of 11 monolayers were on average a fifth narrower than tunnelling spectra give on a substrate (which itself narrows them), and the ionisation energies of three dichalcogenides were within 0.15 eV of the usual values on a substrate, so that with the narrow gaps their affinities came out 0.4 to 0.6 eV too large, while wide-gap BN's ionisation energy was 1.5 eV too small. Those tests were all without HSE06."}, "notes": ["Energies are for each Å² that the layer has in the crystal.", "X lies along the layer's a, and Y along its b.", "The layer's values leave out spin–orbit coupling.", "The shortest contact between the crystal's layers is Se–Cl.", "The layer was relaxed with about 14 Å of vacuum between its images, keeping its symmetry, and wasn't tested for distortions or unstable vibrations. Its cell is converged to about 0.3% by its stress, with any steps made between relaxations in fixed cells.", "The space group and the ground state are the bulk crystal's, as are the sizes of the errors in the later notes, though their warnings about the method hold for the layer too.", "The remaining notes are on the crystal's structure and ground state.", "In our tests on compounds of Rh, Ir, Pd, Pt or Au with oxygen or a halogen, the gap in r²SCAN+rVV10 was typically 30 to 50% narrower than HSE06's, which may itself be too wide."], "caution": "Some of these results are doubtful; see the notes after them.", "values": {"exfoliation_energy_meV_per_Å2": 18.6, "exfoliation_energy_meV_per_atom": 73, "layer_band_gap_eV": 1.69, "layer_gap_is_direct": null, "layer_least_direct_gap_eV": 1.71, "layer_least_direct_gap_at": "a point 0.4 of the way from Γ to Y", "layer_band_gap_hse06_eV": 2.41, "layer_ionisation_energy_eV": 5.87, "layer_electron_affinity_eV": 4.18, "layer_magnetic_order": "none", "layer_thickness_between_outermost_nuclei_Å": 6.49, "layer_strain_when_freed_percent": {"least": -6.3, "greatest": 0.3}, "layer_spacing_in_the_crystal_Å": 6.83, "shortest_contact_between_layers_Å": 3.19}, "structure": {"free_layer": {"layer_group_in_its_standard_setting": "p2_1/b11", "cell": {"a": 9.022, "b": 9.033, "gamma": 90.0}, "columns": ["element", "x", "y", "height_Å"], "atoms": [["Pd", 0.0, 0.5, 0.0], ["Pd", 0.5, 0.0, 0.0], ["Se", 0.4092, 0.183, -3.243], ["Se", 0.9092, 0.317, -3.243], ["Se", 0.421, 0.3931, -1.943], ["Se", 0.921, 0.1069, -1.943], ["Se", 0.3035, 0.0093, -1.663], ["Se", 0.8035, 0.4907, -1.663], ["Se", 0.1248, 0.1547, -0.543], ["Se", 0.6248, 0.3453, -0.543], ["Se", 0.3752, 0.6547, 0.543], ["Se", 0.8752, 0.8453, 0.543], ["Se", 0.1965, 0.5093, 1.663], ["Se", 0.6965, 0.9907, 1.663], ["Se", 0.079, 0.8931, 1.943], ["Se", 0.579, 0.6069, 1.943], ["Se", 0.0908, 0.683, 3.243], ["Se", 0.5908, 0.817, 3.243], ["Cl", 0.1071, 0.6715, -1.429], ["Cl", 0.6071, 0.8285, -1.429], ["Cl", 0.3929, 0.1715, 1.429], ["Cl", 0.8929, 0.3285, 1.429]], "relaxed_in": "r²SCAN+rVV10"}, "bulk_crystal": {"cell": {"a": 8.991, "b": 13.67, "c": 9.638}, "sites": [["Pd", "4a", 0, 0, 0], ["Se", "8c", 0.0881, 0.1257, 0.3802], ["Se", "8c", 0.0893, 0.2261, 0.1873], ["Se", "8c", 0.1226, 0.5267, 0.1558], ["Se", "8c", 0.2048, 0.1155, 0.0195], ["Cl", "8c", 0.1011, 0.6107, 0.6555]], "relaxed_in": "r²SCAN+rVV10", "starting_structure": "a calculated one from the Materials Project"}}, "ground_state": {"method": "r²SCAN+rVV10", "program": "dft", "energy_above_hull_meV_per_atom": 0, "magnetic_order": "none"}, "notes_on_the_results": {"notes": ["The layer's gap comes out indirect, with its valence top at Γ and its conduction bottom at a point 0.5 of the way from Γ to Y, but by under 0.1 eV, too little for the method to settle.", "In HSE06, by the DFT code, at the same positions and without spin–orbit coupling, the layer's gap is 2.41 eV, direct or nearly so. The crystal's gap in HSE06 is 2.21 eV."]}, "run_times": {"this_property": ["r²SCAN+rVV10 single point, 11 runs: from 11 s (22 atoms, 9 k-points, cell with vacuum) to 97 s (44 atoms, 18 k-points) on 16 vCPUs, summing to 7.5 min.", "r²SCAN+rVV10 relaxation in a fixed cell, 9 runs (22 atoms, 9 k-points, cell with vacuum): from 17 s (4 steps) to 55 s (6 steps) on 16 vCPUs, summing to 4.3 min.", "r²SCAN+rVV10 single point with band energies, 2 runs (22 atoms, 9 k-points, cell with vacuum): 40 s (bands at 27 k-points) and 69 s (bands at 33 k-points) on 16 vCPUs.", "HSE06 single point with band energies, 2 runs (4 k-points, bands at 4 k-points): 92 s (22 atoms, cell with vacuum) and 95 s (44 atoms) on 32 vCPUs (Intel Xeon).", "Together these used 5.3 vCPU-hours."]}}